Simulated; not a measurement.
{"formula": "K2CoCr4O14·2H2O", "space_group": "P-1", "property": "electric field gradients and quadrupole couplings", "method": {"name": "r²SCAN+U (U = 2.3 eV on Co and 1 eV on Cr)", "program": "dft", "known_error": "In our tests on 74 crystals, none a known magnet or with a U, 83 quadrupole couplings lay typically 10% from the measured ones, but small ones can be far off, and in four salts with nearly degenerate d orbitals Fe's Mössbauer splittings were mostly 1.6 to 3 times too large."}, "notes": ["The gradients are for atoms at rest. Vzz is the tensor's principal value of largest size. A coupling is the size of eQVzz/h, for the isotope's tabulated quadrupole moment Q (Stone, IAEA, INDC(NDS)-0833, 2021). A site's number counts its element's sites in the structure's order.", "The gradients are those of the magnetic state, whose order, uneven filling of the orbitals or slight distortion can give a site a gradient or an asymmetry that the structure's symmetry forbids. Where it makes a site's atoms differ, the largest is given. An NQR line leaves out the hyperfine field of that order, which would split it.", "Our tests had no ²H. Where water or a CH₃, NH₃ or NH₄ group turns, a measured coupling is an average, and can be far smaller.", "The remaining notes are on the crystal's structure and ground state.", "In our tests on oxides, the gap in r²SCAN with a U missed measured ones by 0.5 eV on average, and was about as often too wide as too narrow.", "r²SCAN+U can choose the wrong magnetic order, or give one to a crystal that really has none."], "caution": "Some of these results are doubtful; see the notes after them.", "values": {"sites": {"K": {"Vzz_1e21_V_per_m2": 1.18, "asymmetry": 0.42, "isotope": "39K", "quadrupole_coupling_size_MHz": 1.71, "highest_NQR_line_MHz": 0.881}, "Co": {"Vzz_1e21_V_per_m2": 9.71, "asymmetry": 0.39, "Vzz_axis": "at 48° to its shortest bond (to O)", "isotope": "59Co", "quadrupole_coupling_size_MHz": 98.6, "highest_NQR_line_MHz": 20.8}, "Cr1": {"Vzz_1e21_V_per_m2": 3.46, "asymmetry": 0.38, "isotope": "53Cr", "quadrupole_coupling_size_MHz": 12.6, "highest_NQR_line_MHz": 6.43}, "Cr2": {"Vzz_1e21_V_per_m2": 4.09, "asymmetry": 0.17, "isotope": "53Cr", "quadrupole_coupling_size_MHz": 14.8, "highest_NQR_line_MHz": 7.45}, "O1": {"Vzz_1e21_V_per_m2": -4.33, "asymmetry": 0.69, "isotope": "17O", "quadrupole_coupling_size_MHz": 2.68, "highest_NQR_line_MHz": 0.746}, "O2": {"Vzz_1e21_V_per_m2": -5.38, "asymmetry": 0.77, "isotope": "17O", "quadrupole_coupling_size_MHz": 3.33, "highest_NQR_line_MHz": 0.914}, "O3": {"Vzz_1e21_V_per_m2": -4.22, "asymmetry": 0.67, "isotope": "17O", "quadrupole_coupling_size_MHz": 2.61, "highest_NQR_line_MHz": 0.729}, "O4": {"Vzz_1e21_V_per_m2": -4.14, "asymmetry": 0.9, "isotope": "17O", "quadrupole_coupling_size_MHz": 2.56, "highest_NQR_line_MHz": 0.689}, "O5": {"Vzz_1e21_V_per_m2": -12.0, "asymmetry": 0.87, "isotope": "17O", "quadrupole_coupling_size_MHz": 7.44, "highest_NQR_line_MHz": 2.01}, "O6": {"Vzz_1e21_V_per_m2": -4.3, "asymmetry": 0.66, "isotope": "17O", "quadrupole_coupling_size_MHz": 2.66, "highest_NQR_line_MHz": 0.744}, "O7": {"Vzz_1e21_V_per_m2": -4.19, "asymmetry": 0.53, "isotope": "17O", "quadrupole_coupling_size_MHz": 2.59, "highest_NQR_line_MHz": 0.742}, "O8": {"Vzz_1e21_V_per_m2": 5.56, "asymmetry": 0.73, "isotope": "17O", "quadrupole_coupling_size_MHz": 3.44, "highest_NQR_line_MHz": 0.952}, "H1": {"Vzz_1e21_V_per_m2": 3.73, "asymmetry": 0.09, "isotope": "2H", "quadrupole_coupling_size_MHz": 0.258, "highest_NQR_line_MHz": 0.199}, "H2": {"Vzz_1e21_V_per_m2": 3.29, "asymmetry": 0.12, "isotope": "2H", "quadrupole_coupling_size_MHz": 0.228, "highest_NQR_line_MHz": 0.177}}}, "structure": {"cell": {"a": 6.751, "b": 7.704, "c": 7.839, "alpha": 88.67, "beta": 81.05, "gamma": 64.08}, "sites": [["K", "2i", 0.2943, 0.2578, 0.3275], ["Co", "1a", 0, 0, 0], ["Cr", "2i", 0.2562, 0.7979, 0.3381], ["Cr", "2i", 0.276, 0.4984, 0.8388], ["O", "2i", 0.0313, 0.7888, 0.4269], ["O", "2i", 0.164, 0.7176, 0.9213], ["O", "2i", 0.1526, 0.4768, 0.6887], ["O", "2i", 0.2055, 0.9499, 0.1833], ["O", "2i", 0.2446, 0.0474, 0.8318], ["O", "2i", 0.2775, 0.3456, 0.9834], ["O", "2i", 0.3707, 0.8599, 0.4734], ["O", "2i", 0.4434, 0.5622, 0.252], ["H", "2i", 0.1867, 0.096, 0.7252], ["H", "2i", 0.2606, 0.1537, 0.8856]], "relaxed_in": "r²SCAN+U (U = 2.3 eV on Co and 1 eV on Cr)", "starting_structure": "a calculated one from the Materials Project"}, "ground_state": {"method": "r²SCAN+U", "program": "dft", "energy_above_hull_meV_per_atom": 2, "magnetic_order": "ferromagnetic", "kind_of_order_is_decided_in_this_method": false}, "notes_on_the_results": {"notes": ["By Löwdin's projections, Co's d orbitals hold 7.16 electrons, and dxy + dx²−y² − (dxz + dyz)/2 − dz² is +0.36, with z along the axis of Vzz. These counts move charge from anions to cations, so they compare only between sites with like neighbours, and to about 0.03 electron. A positive imbalance makes Vzz more positive, but uneven p orbitals, which aren't counted, often outweigh it.", "Where the asymmetry is near 1, Vzz's sign and axis say little.", "The remaining notes are on the crystal's structure and ground state.", "The magnetic order is undecided, since the lowest states are too close to rank with confidence.", "The electrons with a U may settle in several states, and this is the lowest that a search found in this cell."]}, "run_times": {"this_property": ["r²SCAN+U single point with electric field gradients (27 atoms, 120 k-points, spin-polarised): 77 s on 16 vCPUs (AMD EPYC).", "r²SCAN+U single point (27 atoms, 120 k-points, spin-polarised): 1.8 min on 16 vCPUs (AMD EPYC).", "Together these used 50 vCPU-minutes."]}}